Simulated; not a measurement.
{"what": "the O 1s and Si 2p XPS lines at a defect", "defect": "interstitial H", "place": "0.0 Å into the Si from interface 2, Si(110) under SiO₂", "stack": "SiO₂ on Si(110)", "series": ["XPS lines: interstitial H in a stack of SiO₂ on Si(110), by its depth at interface 2, Si(110) under SiO₂"], "model": "The clean cell has 231 atoms and is 10.9 × 11.5 Å in the plane. It repeats 19 Å of Si and 12 Å of amorphous SiO₂, with no vacuum. In the plane the Si has r²SCAN's lattice constant (a = 5.444 Å). The film is one small, fully bonded network of about 2.3 g/cm³, which stands in for the glass. The channel's atoms with one, two and three bonds to O number 10, 1 and 0 at interface 1, and 10, 0 and 0 at interface 2. The cell is one of 48 networks that were annealed by switching bonds under a model of springs, with six H atoms on chosen sorts of site. The learned potential PET-MAD relaxed the lowest, and r²SCAN chose among eight for a low energy, a clean gap, a small field in the channel and a usual density. The cell was aged until 47 anneals and pushes with PET-MAD proposed nothing that r²SCAN put 0.01 eV lower. r²SCAN then relaxed its atoms and its period. A real interface has many local structures, and this is only one.", "method": "XPS binding energies by ΔSCF in VASP 6.6.1, with plane waves to 420 eV and PAW potentials, in the screened hybrid HSE06, the meta-GGA r²SCAN and the GGA PBEsol, each self-consistent. A binding energy is the total energy with one core electron taken from one atom, less the ground state's, with the atoms held. The valence electrons relax about the hole. The hole is spherical and has no spin, and the other core electrons are frozen, so there are no multiplets, spin–orbit splittings, satellites or widths. The structures were relaxed beforehand in our DFT code's HSE06. The runs have the one k-point (¼, ¼, ¼). The electron leaves the cell, and the hole's periodic images are removed by this study's own solution of Komsa and Pasquarello's model, with the layers' calculated optical permittivities. That leaves a lone hole at its nearest interface, with the thick layer on each side going on for ever, and with any layer of under 8.5 Å between them as it is. No layer has free carriers. The defect has the lowest form that a search found near its site, from starts that were built by rule or proposed by learned potentials. It's named as it was built, and its bonds show what it became. Only a few of the added and near atoms have a hole. Most near ones were picked for a bond to an added atom or for the largest change of their potential in our DFT code, so they aren't typical. Each charge has the spin that a search for lower electronic states found in our DFT code, and keeps it with the hole. Of the charges that stayed at the defect, those given are up to three that HSE06 has lowest as the Fermi level crosses the gap of Si, with the one at its top, and the neutral one of a bare O vacancy. None under −4 was tried, and those over +4 only for some impurities and added protons. The defect's own images are removed by that model too, with static permittivities, and its cell is lined up with the clean stack at the far atoms. The PAW files are H, O and Si_GW. VASP's warning from BRMIX comes once, as a charged cell's run starts from neutral atoms' densities, and is harmless there. Where mixing didn't settle, a run went on by direct minimisation, and any error from FEXCP is that first try's.", "known_errors": "Against measurements, this study's HSE06 values (r²SCAN's at metals) were off on average by 0.32 eV (28.4%) in 55 shifts of atoms at interfaces or defects (with the right sign in 50 of the 51 of 0.3 eV or more), 0.33 eV (12.1%) in 16 shifts between layers (with the right sign in 16 of the 16 of 0.3 eV or more) and 0.42 eV (42% of a typical shift of 1 eV) in 38 lines counted from another element's or from a metal's Fermi level. Our marks are 25% with nine right signs in ten for each of the first two groups, and 0.5 eV for the third. By those, the first misses. Without GeO₂'s values, whose miss led us to change Ge's PAW file, the first group was 0.29 eV (26.6%) off, and the first misses. 49 more measured values have no calculated one. A measured peak's assignment to a bonding is itself often inferred, and some were measured on another shell, as Ga's and Ge's 3d. Of the shifts in the first two groups, O's 12 were 0.50 eV (32.1%) off; Si's 36 were 0.20 eV (10.8%) off. As a test of the frozen core, HSE06's shifts between gas molecules were set against all-electron ΔSCF in PySCF: O 1s was, on average over 15 shifts, 0.02 eV (1%) off; Si 2p was, on average over 5 shifts, 0.26 eV (12%) too large. In r²SCAN, a cell of twice the area moved six shifts in three clean stacks by up to 0.04 eV (4% of a shift of 1 eV), and a 4 × 4 mesh of k-points by up to 0.01. A shift between two layers includes this model's interface dipole. Its error can only be judged from the band offsets, which have the functional's own error too. In our DFT code's HSE06 its barrier for holes from Si into amorphous SiO₂, as a mean over its interfaces, is 0.91 eV (20%) under the median of 4 laboratories' measurements. Over this study's defects the size checks average 0.02, 0.03 and 0.07 eV at charges 0, ±1 and ±2 (about 9, 3 and 6% of the initial-state changes), though far-reaching forms have none. At ±3 and ±4, where few have one, the correction for the defect's images averages 0.4 eV (25%). No higher charge has one, so those are the least sure. ", "conventions": "A shift is positive where the binding energy is higher, and counts from a layer's mean line in the clean stack: O 1s from that of the amorphous SiO₂ and Si 2p from that of the Si. A mean line is that of the layer's regular inner atoms, with their mean initial state and the mean screening of up to three of them. A shift's initial-state part is that of the core's Kohn–Sham level in the ground state, and its final-state part is the rest, which comes from how the hole is screened. Each binding energy is calculated as a difference from the same line in a gas, and put on an absolute scale by the measured O 1s at 539.9 eV in H₂O (as given in Huang, J. Chem. Theory Comput., 20, 7990, 2024) and Si 2p at 107.3 eV in SiH₄ (as given in Ozaki, arXiv:1607.05544, 2016). A shift uses no measured value. The valence edge of Si is its bulk's, at the layer's middle in the clean stack, in each functional's own bands, and a crystal's includes spin–orbit coupling. Its distance from this cell's last filled level is our DFT code's, with r²SCAN's for PBEsol. A measurement from the Fermi level is higher by that level's height over the edge. An IAO charge is an atom's charge in our DFT code's intrinsic atomic orbitals, in HSE06, without the hole. Atoms keep their numbers in the clean stack. A depth counts from the plane that divides two layers, which an interface's own atoms can lie on either side of. Both interfaces are Si(110) under SiO₂. Added atoms follow the last. A change is an atom's binding energy with the defect, less its own in the clean stack. Places in Å count from the defect's centre, with z across the layers. A size check is what a cell of twice the area, relaxed again, would add to a line's initial-state part, going by the potential at that atom in our DFT code's HSE06. The values don't include it.", "mean_lines_of_the_clean_stack": [{"line": "Si 2p", "layer": "Si", "inner_atoms": 72, "of_which_a_hole_counts_in_the_mean": 1, "shift_eV": "the zero", "Si 2p binding energy from the valence edge of Si, eV": {"HSE06": 99.14, "r²SCAN": 99.28, "PBEsol": 99.59}, "standard_deviation_of_their_initial_state_shifts_in_PBEsol_eV": 0.04, "slope_of_the_layer's_initial_state_shifts_along_z_in_PBEsol_eV_per_nm": 0.02, "part of the line that is screening by the other layers, in the continuum model, eV": 0.02}, {"line": "Si 2p", "layer": "amorphous SiO₂", "inner_atoms": 17, "of_which_a_hole_counts_in_the_mean": 3, "shift_eV": {"HSE06": 3.9, "r²SCAN": 4.02, "PBEsol": 3.65}, "Si 2p binding energy from the valence edge of Si, eV": {"HSE06": 103.04, "r²SCAN": 103.3, "PBEsol": 103.24}, "standard_deviation_of_their_initial_state_shifts_in_PBEsol_eV": 0.13, "slope_of_the_layer's_initial_state_shifts_along_z_in_PBEsol_eV_per_nm": 0.04, "part of the line that is screening by the other layers, in the continuum model, eV": -0.26}, {"line": "O 1s", "layer": "amorphous SiO₂", "inner_atoms": 34, "of_which_a_hole_counts_in_the_mean": 3, "shift_eV": "the zero", "O 1s binding energy from the valence edge of Si, eV": {"HSE06": 532.06, "r²SCAN": 532.38, "PBEsol": 532.55}, "standard_deviation_of_their_initial_state_shifts_in_PBEsol_eV": 0.11, "slope_of_the_layer's_initial_state_shifts_along_z_in_PBEsol_eV_per_nm": 0.04, "part of the line that is screening by the other layers, in the continuum model, eV": -0.22}], "the_same_atoms_in_the_clean_stack": [{"atom": "O198", "place": "1.0 Å into the amorphous SiO₂ from interface 2", "bonds_angstrom": {"Si153": 1.63, "Si10": 1.671}, "bond_angles_degrees": [128], "iao_charge": -0.9, "O 1s shift, eV": {"HSE06": -0.99, "r²SCAN": -1.01, "PBEsol": -1.01}, "parts_of_PBEsol's_shift_eV": {"initial_state": 0.05, "final_state": -1.06}}, {"atom": "Si10", "place": "0.7 Å into the Si from interface 2", "bonds_angstrom": {"O198": 1.671, "Si12": 2.341, "Si2": 2.344, "Si21": 2.388}, "iao_charge": 0.52, "Si 2p shift, eV": {"HSE06": 0.83, "r²SCAN": 0.84, "PBEsol": 0.73}, "parts_of_PBEsol's_shift_eV": {"initial_state": 0.37, "final_state": 0.36}}, {"atom": "Si153", "place": "2.3 Å into the amorphous SiO₂ from interface 2", "bonds_angstrom": {"O185": 1.598, "O168": 1.61, "O217": 1.62, "O198": 1.63}, "iao_charge": 1.83, "Si 2p shift, eV": {"HSE06": 3.54, "r²SCAN": 3.66, "PBEsol": 3.27}, "parts_of_PBEsol's_shift_eV": {"initial_state": 1.29, "final_state": 1.98}}], "with_the_defect": [{"charge": "+1", "net_spin_moment_mu_B": 0, "Fermi levels at which our DFT code's HSE06 has it lowest of the charges that stayed at the defect, in eV over the valence edge of Si where that layer comes nearest, in a gap of 1.13 eV": [0.0, 0.85], "place": "1.3 Å into the amorphous SiO₂ from interface 2", "new_bonds_angstrom": {"O198–H232": 0.99}, "atoms_with_a_hole": [{"atom": "O198", "which": "bonded to the added H", "place": "1.0 Å into the amorphous SiO₂ from interface 2", "bonds_angstrom": {"H232": 0.987, "Si153": 1.741, "Si10": 1.883}, "bond_angles_degrees": [112, 119, 123], "iao_charge": -0.74, "O 1s shift, eV": {"HSE06": 2.2, "r²SCAN": 2.09, "PBEsol": 1.85}, "parts_of_PBEsol's_shift_eV": {"initial_state": 2.8, "final_state": -0.95}, "change_eV": {"HSE06": 3.19, "r²SCAN": 3.1, "PBEsol": 2.86}, "parts_of_PBEsol's_change_eV": {"initial_state": 2.74, "final_state": 0.12}, "size_check_eV": 0.02}, {"atom": "Si10", "which": "2.5 Å from the defect's centre", "place": "0.8 Å into the Si from interface 2", "bonds_angstrom": {"O198": 1.883, "Si12": 2.339, "Si2": 2.35, "Si21": 2.374}, "iao_charge": 0.35, "Si 2p shift, eV": {"HSE06": 1.69, "r²SCAN": 1.55, "PBEsol": 1.34}, "parts_of_PBEsol's_shift_eV": {"initial_state": 1.29, "final_state": 0.05}, "change_eV": {"HSE06": 0.86, "r²SCAN": 0.71, "PBEsol": 0.61}, "parts_of_PBEsol's_change_eV": {"initial_state": 0.92, "final_state": -0.31}, "size_check_eV": 0.02}, {"atom": "Si153", "which": "2.3 Å from the defect's centre", "place": "2.4 Å into the amorphous SiO₂ from interface 2", "bonds_angstrom": {"O185": 1.577, "O168": 1.588, "O217": 1.592, "O198": 1.741}, "iao_charge": 1.84, "Si 2p shift, eV": {"HSE06": 4.86, "r²SCAN": 4.92, "PBEsol": 4.43}, "parts_of_PBEsol's_shift_eV": {"initial_state": 2.47, "final_state": 1.96}, "change_eV": {"HSE06": 1.32, "r²SCAN": 1.26, "PBEsol": 1.16}, "parts_of_PBEsol's_change_eV": {"initial_state": 1.18, "final_state": -0.02}, "size_check_eV": 0.02}], "near_atoms_angstrom": {"H232": [0.0, 0.0, 0.0], "O198": [-0.57, -0.76, 0.27], "O199": [0.78, 1.4, -1.01], "Si153": [-1.54, -1.37, -1.04], "Si10": [-1.06, -0.92, 2.08], "O168": [-0.82, -0.87, -2.36], "O184": [2.55, 0.53, 0.61], "Si146": [2.41, 1.23, -0.83], "Si143": [0.05, 2.86, -0.8], "O188": [-0.07, 3.03, 0.79], "O217": [-3.02, -0.81, -0.85], "O185": [-1.39, -2.93, -0.89], "Si12": [-2.34, 1.03, 2.2], "O172": [-1.37, 2.85, -1.51], "O200": [-3.34, 1.08, 0.88], "O187": [2.98, 0.41, -2.06], "Si11": [-0.96, 2.92, 2.17]}, "PBEsol's initial-state changes of the near atoms' lines, with no hole, eV": {"O198 1s": 2.74, "O199 1s": 1.01, "Si153 2p": 1.18, "Si10 2p": 0.92, "O168 1s": 0.88, "O184 1s": 0.48, "Si146 2p": 0.57, "Si143 2p": 0.58, "O188 1s": 0.43, "O217 1s": 0.84, "O185 1s": 0.91, "Si12 2p": 0.5, "O172 1s": 0.44, "O200 1s": 0.48, "O187 1s": 0.4, "Si11 2p": 0.36}}, {"charge": "−1", "net_spin_moment_mu_B": 0, "Fermi levels at which our DFT code's HSE06 has it lowest of the charges that stayed at the defect, in eV over the valence edge of Si where that layer comes nearest, in a gap of 1.13 eV": [0.86, 1.13], "place": "0.1 Å into the Si from interface 2", "new_bonds_angstrom": {"Si10–H232": 1.52}, "atoms_with_a_hole": [{"atom": "O198", "which": "2.3 Å from the defect's centre", "place": "1.2 Å into the amorphous SiO₂ from interface 2", "bonds_angstrom": {"Si153": 1.593, "Si10": 1.724}, "bond_angles_degrees": [130], "iao_charge": -0.95, "O 1s shift, eV": {"HSE06": -2.33, "r²SCAN": -2.29, "PBEsol": -2.15}, "parts_of_PBEsol's_shift_eV": {"initial_state": -1.04, "final_state": -1.11}, "change_eV": {"HSE06": -1.34, "r²SCAN": -1.28, "PBEsol": -1.14}, "parts_of_PBEsol's_change_eV": {"initial_state": -1.09, "final_state": -0.05}, "size_check_eV": -0.02}, {"atom": "Si10", "which": "bonded to the added H", "place": "0.5 Å into the Si from interface 2", "bonds_angstrom": {"H232": 1.521, "O198": 1.724, "Si2": 2.355, "Si12": 2.415, "Si21": 2.429}, "iao_charge": 0.48, "Si 2p shift, eV": {"HSE06": -0.13, "r²SCAN": -0.09, "PBEsol": -0.12}, "parts_of_PBEsol's_shift_eV": {"initial_state": -0.49, "final_state": 0.37}, "change_eV": {"HSE06": -0.96, "r²SCAN": -0.92, "PBEsol": -0.84}, "parts_of_PBEsol's_change_eV": {"initial_state": -0.86, "final_state": 0.02}, "size_check_eV": -0.03}, {"atom": "Si153", "which": "3.4 Å from the defect's centre", "place": "2.4 Å into the amorphous SiO₂ from interface 2", "bonds_angstrom": {"O198": 1.593, "O185": 1.608, "O168": 1.614, "O217": 1.624}, "iao_charge": 1.82, "Si 2p shift, eV": {"HSE06": 2.68, "r²SCAN": 2.83, "PBEsol": 2.53}, "parts_of_PBEsol's_shift_eV": {"initial_state": 0.58, "final_state": 1.95}, "change_eV": {"HSE06": -0.86, "r²SCAN": -0.83, "PBEsol": -0.74}, "parts_of_PBEsol's_change_eV": {"initial_state": -0.71, "final_state": -0.03}, "size_check_eV": -0.02}], "near_atoms_angstrom": {"H232": [0.0, 0.0, 0.0], "Si10": [-1.3, 0.71, 0.35], "O198": [-1.45, 1.2, -1.3], "Si21": [-0.14, 0.78, 2.48], "O221": [2.04, -1.29, -1.0], "Si23": [1.31, -1.11, 2.37], "Si2": [-2.78, -1.07, 0.76], "Si1": [2.81, -1.17, 0.47], "O184": [1.94, 2.42, -0.84], "O185": [-2.02, -1.1, -2.44], "Si153": [-2.21, 0.49, -2.51], "O231": [-1.14, -3.17, -1.05], "Si5": [-1.64, -3.1, 0.54], "Si148": [2.24, -1.64, -2.55], "Si9": [2.72, 2.63, 0.61], "Si16": [-0.06, -3.06, 2.34], "Si12": [-2.76, 2.61, 0.68]}, "PBEsol's initial-state changes of the near atoms' lines, with no hole, eV": {"Si10 2p": -0.86, "O198 1s": -1.09, "Si21 2p": -0.83, "O221 1s": -0.32, "Si23 2p": -0.41, "Si2 2p": -0.44, "Si1 2p": -0.28, "O184 1s": -0.24, "O185 1s": -0.35, "Si153 2p": -0.71, "O231 1s": -0.34, "Si5 2p": -0.37, "Si148 2p": -0.25, "Si9 2p": -0.24, "Si16 2p": -0.31, "Si12 2p": -0.4}}], "agreement_of_the_functionals_on_the_changes": {"margin": 0.1, "all methods": {"on_each_atom's_sign": {"agree": 6, "disagree": 0}, "on_each_pair's_order": {"agree": 14, "disagree": 0, "too_close_to_tell": 1}}, "r²SCAN against HSE06": {"on_each_atom's_sign": {"agree": 6, "disagree": 0}, "on_each_pair's_order": {"agree": 14, "disagree": 0, "too_close_to_tell": 1}, "mean_difference": -0.0283, "mean_absolute_difference_as_percent_of_the_mean_size": 5.0, "mean_absolute_difference_in_changes_between_atoms_as_percent_of_their_mean_size": 4.9}, "PBEsol against HSE06": {"on_each_atom's_sign": {"agree": 6, "disagree": 0}, "on_each_pair's_order": {"agree": 14, "disagree": 0, "too_close_to_tell": 1}, "mean_difference": -0.05, "mean_absolute_difference_as_percent_of_the_mean_size": 13.8, "mean_absolute_difference_in_changes_between_atoms_as_percent_of_their_mean_size": 12.9}}, "median minutes for one hole on 32 CPUs, with each functional starting from the last one's orbitals": {"PBEsol": 3.3, "r²SCAN": 4.3, "HSE06": 14.8}, "run_times": ["single points of the ground state in VASP, in PBEsol, then r²SCAN, then HSE06, 3 runs (231 to 232 atoms): 1,434 to 2,577 s each on 32 vCPUs (AMD EPYC).", "single points with a core hole in VASP, in PBEsol, then r²SCAN, then HSE06, 16 runs (231 to 232 atoms): 803 to 1,767 s each on 32 vCPUs (AMD EPYC, Intel Xeon)."]}